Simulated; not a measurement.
{"material": "amorphous SiO₂/largely crystalline HfO₂ with an oxide layer of 75% Ga and 25% Ge", "family": "dipole layers between amorphous silica and largely crystalline hafnia", "design": {"dopant": "Ge", "codopant": "Ga", "share": 75}, "added_cations_1e14_per_cm2": {"Ga": 5.44, "Ge": 1.81}, "method": "Learned potentials made this structure. NEP89 quenched the two films, and PET-MAD relaxed them, and then, with every mass set to 25 u, melted the middle of the stack at 5000 K, held it at 3200 K for 4.5 ps, cooled it to 1400 K in 9 ps and then to 100 K, and relaxed it. r²SCAN at 500 eV (PAW, Γ point, dipole correction) then relaxed it for up to 12 steps, towards 0.12 eV/Å. Atoms tagged 0 stayed where the potentials put them, and those tagged 2 moved as one body. The undoped stacks' and crystalline oxides' values were calculated beforehand in the DFT code, with the same PAW files. A threshold shift is the vacuum step of a blank, which is the same stack with a layer of HfO₂, less this stack's.", "check_against_measurements": "This method missed its check: for six elements, differences between mean shifts were 0.32 V off, where 0.25 was allowed and predicting no change gives 0.44. That supports a large change's direction, and not its size. The other quantities are unchecked. No measured shift was compared for Ga. No measured shift was compared for Ge.", "limits": "There is no silicon channel, gate metal or fixed charge, and the layer was put at the interface by hand. The potentials have no explicit long-range electrostatics. PET-MAD's energies favour large dipoles more than r²SCAN's do, so it probably exaggerates differences between layers. The slab's free faces can set its gap. The melt's height is fixed by an assumed volume for each oxide, which the added thickness mostly repeats.", "note": "This is one small glass. Its step scatters from glass to glass by 0.6 to 1.2 V, depending on the layer, so only the mean of many is a prediction. A state's shares are as the DFT code divides it among the atoms, and another division would give other shares.", "zero_of_the_shifts": "The blank only adds HfO₂ to HfO₂, which should shift nothing, yet its vacuum step lies 0.26 ± 0.05 V from that of the stack with no layer, for an unknown cause. So the zero of these shifts is unsure by about that much, and those from the blank were mostly more negative than the measured ones.", "threshold_shift_of_all_cells_V": {"mean": 0.175, "standard_error": 0.072, "cells": 128, "mean_from_the_stack_with_no_layer": 0.44}, "r2SCAN": {"vacuum_step_hafnia_less_silica_eV": -0.043, "slab_gap_eV": 3.436, "highest_filled_state_shares": {"O": 0.96, "Si": 0.0, "Hf": 0.01, "Ge": 0.0, "Ga": 0.03}, "lowest_empty_state_shares": {"O": 0.58, "Si": 0.33, "Hf": 0.01, "Ge": 0.0, "Ga": 0.07}, "threshold_shift_V": -1.812, "largest_force_left_eV_per_angstrom": 0.112, "dopants": {"Ga": {"effective_coordination_number": 4.08, "oxygen_bond_angstrom": 1.87, "share_of_its_oxygens_on_Si": 0.4, "share_of_its_oxygens_on_Hf": 0.65}, "Ge": {"effective_coordination_number": 4.26, "oxygen_bond_angstrom": 1.822, "share_of_its_oxygens_on_Si": 0.0, "share_of_its_oxygens_on_Hf": 1.0}}, "Si_O_Si_bridges": 42, "oxygens_on_one_Si": 12, "O_O_bonds": 0}, "structure_from_the_learned_potentials": {"cell_angstrom": [10.5, 10.5, 29.0], "elements": "O O O O O O O O O O Si O O Si O Si O Si Si Si O O Si O Si Si O O O O O O O O O Si Si Si Si O O O O Si Si Si Si O O O O O O Si O Si Si Si O Si Si O O O Si O O O O O O O Hf O O Hf O O O Hf Hf O Hf O Hf Hf Hf Hf O Hf O O Hf O O O Hf Hf Hf O O O O O O O O O O O O Hf Hf O Hf Hf O O O Hf O O Hf O O O O O Hf O O O O O O Hf O O Hf O O O O Hf O O Ge O O O Ga Ga O O O Ga Ga O O O Ga Ge Ga O O", "tags": "000000101001100110010111001110000001011111110011010100101011101010111111111211222211112211212122112222211112221211221211111121212122122122112222111111111111111111111", "positions_angstrom": [[5.554, 1.892, 6.471], [6.562, 4.452, 5.962], [10.26, 9.547, 7.908], [0.335, 1.472, 9.027], [4.855, 10.169, 7.835], [3.696, 0.195, 5.494], [1.447, 5.056, 10.248], [0.95, 10.071, 5.581], [1.392, 1.404, 16.463], [6.982, 8.707, 7.936], [5.445, 3.518, 6.765], [4.4, 0.807, 15.942], [7.903, 3.296, 9.667], [2.313, 3.588, 6.398], [0.058, 5.784, 8.174], [3.411, 7.534, 9.822], [2.235, 4.963, 12.692], [0.138, 5.9, 6.559], [1.889, 1.726, 8.63], [4.579, 9.759, 11.328], [4.656, 7.613, 8.74], [2.0, 7.317, 9.068], [2.786, 0.423, 16.166], [6.561, 5.406, 10.557], [2.177, 0.62, 5.955], [10.296, 10.442, 9.237], [7.271, 7.603, 11.763], [2.185, 2.311, 12.661], [8.505, 5.095, 12.259], [8.821, 9.131, 5.878], [3.919, 3.954, 6.307], [5.776, 3.847, 8.355], [0.394, 7.495, 6.209], [2.238, 0.575, 7.563], [6.264, 9.827, 5.695], [8.391, 1.926, 10.349], [7.304, 8.705, 6.323], [3.222, 2.052, 11.427], [0.752, 6.363, 9.547], [0.981, 8.462, 12.742], [8.715, 0.571, 9.547], [6.248, 6.241, 13.355], [3.345, 8.942, 10.638], [2.793, 4.958, 11.185], [7.601, 5.665, 6.405], [6.919, 4.729, 9.159], [9.343, 4.725, 13.644], [7.232, 0.855, 14.331], [7.612, 5.646, 8.027], [3.688, 6.264, 10.809], [9.173, 5.46, 5.958], [0.004, 3.597, 13.403], [2.057, 3.175, 7.946], [10.387, 9.056, 6.365], [0.48, 9.718, 10.454], [5.102, 0.3, 6.351], [6.331, 7.961, 13.08], [5.566, 8.991, 8.701], [3.707, 3.59, 11.041], [1.656, 3.657, 13.498], [7.205, 5.987, 11.952], [7.103, 7.134, 5.868], [4.669, 5.6, 16.022], [1.957, 2.213, 5.532], [10.412, 8.633, 11.568], [1.336, 4.87, 6.048], [5.752, 9.658, 10.181], [9.088, 9.369, 12.16], [5.924, 3.369, 15.676], [10.328, 7.234, 10.607], [2.674, 1.525, 10.0], [8.458, 1.758, 11.912], [8.474, 2.901, 18.317], [1.388, 6.17, 16.625], [8.26, 6.962, 19.748], [1.377, 7.118, 21.973], [4.866, 8.564, 16.428], [2.634, 9.863, 17.46], [8.376, 5.753, 23.449], [10.127, 4.453, 23.078], [4.879, 1.869, 21.976], [4.879, 5.75, 23.445], [8.303, 8.149, 18.009], [8.418, 4.427, 19.702], [1.431, 2.828, 18.246], [5.966, 9.993, 15.73], [6.625, 9.702, 23.075], [6.629, 4.457, 23.076], [10.203, 4.022, 17.884], [6.617, 0.383, 19.334], [6.625, 8.23, 21.683], [10.085, 7.115, 18.031], [1.376, 1.868, 21.977], [1.705, 1.697, 19.878], [1.375, 8.558, 23.498], [8.375, 0.5, 23.453], [4.937, 3.098, 17.54], [10.224, 5.495, 19.371], [10.125, 9.704, 23.076], [3.128, 2.979, 21.692], [10.127, 2.98, 21.69], [8.374, 8.559, 23.495], [4.88, 3.31, 23.502], [6.403, 7.081, 17.912], [1.416, 6.852, 19.76], [1.451, 4.346, 19.673], [4.887, 6.818, 19.862], [4.873, 0.5, 23.448], [10.127, 8.229, 21.686], [3.127, 8.231, 21.686], [8.471, 9.647, 19.605], [8.376, 7.118, 21.971], [3.127, 5.558, 19.374], [1.156, 9.583, 19.504], [4.876, 7.118, 21.971], [3.128, 4.453, 23.078], [8.785, 2.035, 16.386], [1.377, 5.749, 23.446], [10.044, 6.038, 14.185], [6.657, 5.56, 19.398], [9.938, 9.699, 17.561], [4.902, 9.482, 19.117], [1.372, 8.166, 17.811], [7.074, 9.805, 17.395], [8.378, 3.31, 23.503], [6.517, 1.905, 17.943], [10.124, 5.701, 21.49], [10.146, 1.531, 18.53], [8.377, 1.867, 21.978], [4.887, 1.39, 19.925], [1.376, 3.307, 23.506], [3.119, 0.452, 21.491], [8.304, 6.813, 16.259], [3.127, 5.702, 21.492], [10.122, 0.451, 21.493], [3.171, 0.34, 19.371], [4.876, 8.558, 23.499], [6.624, 0.452, 21.492], [6.625, 5.445, 15.852], [4.97, 4.329, 19.185], [1.374, 0.499, 23.45], [6.628, 5.702, 21.488], [6.629, 2.98, 21.689], [3.125, 9.705, 23.076], [2.45, 10.203, 14.762], [3.245, 7.222, 18.057], [4.846, 8.001, 18.119], [4.251, 0.804, 11.776], [8.12, 4.21, 14.643], [8.088, 1.721, 19.902], [0.929, 9.355, 14.314], [8.67, 0.304, 13.221], [3.356, 1.829, 17.959], [2.235, 3.82, 14.976], [7.064, 4.513, 17.58], [7.465, 2.482, 15.172], [2.834, 5.218, 16.021], [6.832, 8.687, 14.395], [10.02, 0.147, 14.524], [0.605, 8.34, 15.809], [10.196, 6.691, 15.864], [10.085, 10.438, 19.408], [10.102, 0.696, 16.358], [2.982, 4.24, 17.64], [5.059, 8.857, 12.593]]}, "structure_after_r2SCAN": {"cell_angstrom": [10.5, 10.5, 29.0], "elements": "O O O O O O O O O O Si O O Si O Si O Si Si Si O O Si O Si Si O O O O O O O O O Si Si Si Si O O O O Si Si Si Si O O O O O O Si O Si Si Si O Si Si O O O Si O O O O O O O Hf O O Hf O O O Hf Hf O Hf O Hf Hf Hf Hf O Hf O O Hf O O O Hf Hf Hf O O O O O O O O O O O O Hf Hf O Hf Hf O O O Hf O O Hf O O O O O Hf O O O O O O Hf O O Hf O O O O Hf O O Ge O O O Ga Ga O O O Ga Ga O O O Ga Ge Ga O O", "tags": "000000101001100110010111001110000001011111110011010100101011101010111111111211222211112211212122112222211112221211221211111121212122122122112222111111111111111111111", "positions_angstrom": [[5.554, 1.892, 6.471], [6.562, 4.452, 5.962], [10.26, 9.547, 7.908], [0.335, 1.472, 9.027], [4.855, 10.169, 7.835], [3.696, 0.195, 5.494], [1.517, 5.008, 10.194], [0.95, 10.071, 5.581], [1.583, 1.254, 16.122], [6.982, 8.707, 7.936], [5.445, 3.518, 6.765], [4.698, 0.732, 15.609], [7.923, 3.297, 9.612], [2.313, 3.588, 6.398], [0.058, 5.784, 8.174], [3.45, 7.508, 9.851], [2.328, 4.854, 12.627], [0.138, 5.9, 6.559], [1.889, 1.726, 8.63], [4.683, 9.73, 11.34], [4.656, 7.613, 8.74], [2.047, 7.3, 9.082], [3.058, 0.371, 15.888], [6.516, 5.351, 10.556], [2.177, 0.62, 5.955], [10.296, 10.442, 9.237], [7.374, 7.562, 11.52], [2.248, 2.203, 12.531], [8.648, 5.058, 11.998], [8.821, 9.131, 5.878], [3.919, 3.954, 6.307], [5.776, 3.847, 8.355], [0.394, 7.495, 6.209], [2.238, 0.575, 7.563], [6.264, 9.827, 5.695], [8.449, 1.935, 10.28], [7.304, 8.705, 6.323], [3.322, 1.997, 11.344], [0.809, 6.321, 9.522], [1.118, 8.356, 12.553], [8.713, 0.554, 9.486], [6.531, 6.289, 13.287], [3.438, 8.889, 10.712], [2.87, 4.891, 11.121], [7.601, 5.665, 6.405], [6.919, 4.729, 9.159], [9.478, 4.648, 13.38], [7.388, 0.855, 14.092], [7.612, 5.646, 8.027], [3.745, 6.216, 10.793], [9.173, 5.46, 5.958], [0.081, 3.462, 13.186], [2.057, 3.175, 7.946], [10.387, 9.056, 6.365], [0.58, 9.696, 10.372], [5.102, 0.3, 6.351], [6.608, 7.991, 12.92], [5.566, 8.991, 8.701], [3.792, 3.534, 10.947], [1.716, 3.524, 13.369], [7.339, 5.965, 11.826], [7.103, 7.134, 5.868], [4.841, 5.609, 15.557], [1.957, 2.213, 5.532], [10.504, 8.574, 11.444], [1.336, 4.87, 6.048], [5.816, 9.646, 10.162], [9.166, 9.301, 11.977], [6.051, 3.304, 15.462], [10.346, 7.185, 10.519], [2.743, 1.464, 9.939], [8.616, 1.748, 11.824], [8.744, 2.79, 17.943], [1.627, 5.967, 16.35], [8.462, 6.822, 19.32], [1.669, 6.94, 21.547], [5.167, 8.467, 15.927], [2.913, 9.676, 17.074], [8.668, 5.574, 23.022], [10.419, 4.275, 22.651], [5.171, 1.69, 21.55], [5.171, 5.571, 23.019], [8.584, 7.984, 17.619], [8.738, 4.276, 19.349], [1.68, 2.683, 17.838], [6.274, 9.983, 15.428], [6.917, 9.523, 22.649], [6.921, 4.278, 22.65], [10.482, 3.862, 17.49], [6.927, 0.195, 18.928], [6.917, 8.051, 21.257], [10.368, 6.988, 17.711], [1.668, 1.689, 21.551], [2.001, 1.535, 19.452], [1.667, 8.38, 23.072], [8.667, 0.322, 23.026], [5.175, 2.747, 17.3], [10.539, 5.322, 18.962], [10.417, 9.525, 22.65], [3.42, 2.8, 21.265], [10.419, 2.801, 21.263], [8.666, 8.38, 23.069], [5.172, 3.131, 23.076], [6.618, 6.86, 17.41], [1.747, 6.686, 19.349], [1.746, 4.189, 19.267], [5.186, 6.61, 19.454], [5.165, 0.321, 23.022], [10.419, 8.05, 21.26], [3.419, 8.052, 21.26], [8.752, 9.481, 19.27], [8.668, 6.939, 21.544], [3.451, 5.394, 18.97], [1.441, 9.424, 19.13], [5.168, 6.939, 21.545], [3.42, 4.275, 22.652], [9.068, 2.003, 15.987], [1.669, 5.57, 23.02], [10.264, 5.933, 13.855], [6.936, 5.389, 18.996], [10.178, 9.541, 17.202], [5.17, 9.3, 18.678], [1.67, 7.992, 17.457], [7.345, 9.619, 17.076], [8.67, 3.132, 23.076], [6.871, 1.657, 17.456], [10.416, 5.522, 21.064], [10.398, 1.362, 18.15], [8.669, 1.688, 21.551], [5.152, 1.286, 19.396], [1.668, 3.128, 23.079], [3.411, 0.273, 21.065], [8.607, 6.73, 15.903], [3.419, 5.524, 21.065], [10.414, 0.272, 21.066], [3.409, 0.122, 18.97], [5.168, 8.379, 23.073], [6.916, 0.273, 21.065], [6.783, 5.415, 15.58], [5.286, 4.109, 18.817], [1.666, 0.32, 23.024], [6.92, 5.523, 21.062], [6.921, 2.802, 21.262], [3.417, 9.526, 22.65], [2.735, 10.176, 14.447], [3.553, 7.054, 17.626], [5.117, 7.872, 17.59], [4.378, 0.79, 11.714], [8.23, 4.185, 14.355], [8.338, 1.57, 19.487], [1.211, 9.307, 14.081], [8.831, 0.215, 13.076], [3.511, 1.541, 17.458], [2.303, 3.636, 14.841], [7.432, 4.384, 17.22], [7.622, 2.474, 14.936], [3.094, 5.066, 15.707], [7.313, 8.774, 14.096], [10.231, 0.014, 14.279], [0.956, 8.166, 15.488], [10.488, 6.556, 15.53], [10.355, 10.262, 19.032], [10.312, 0.597, 16.078], [3.329, 4.034, 17.289], [5.272, 8.87, 12.591]]}, "run_times": ["melt and quench of 2 cells with the learned potential PET-MAD, 64 runs (165 atoms): 2,608 to 5,691 s each on 4 vCPUs (AMD EPYC, Intel Xeon).", "r²SCAN relaxation, 128 runs (165 atoms): 103 to 816 s each on 16 vCPUs (AMD EPYC, Intel Xeon).", "HSE06 single point, 4 runs (165 atoms): 396 to 759 s each on 16 vCPUs (AMD EPYC)."]}